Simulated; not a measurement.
{"formula": "Ta2RuPdSn2", "space_group": "I-42d", "property": "effective masses", "method": {"name": "r²SCAN without spin–orbit coupling or phonons, as the bare bands' conductivity masses, averaged over each edge's carriers at 300 K", "program": "The DFT code and BoltzTraP2 26.3.1", "known_error": "We have no test on the edges of a gap that may lie between d levels, whose masses depend strongly on the functional."}, "notes": ["A carrier's mass is the harmonic mean over directions.", "The distance to the next band is the least at one k-point, among the states within 0.1 eV of the edge.", "Spin–orbit coupling on its heavy atoms can change the masses markedly.", "Coordinates of k are in the reciprocal axes of the conventional cell.", "The remaining notes are on the crystal's structure and ground state.", "In an intermetallic compound, boride, carbide or silicide of a transition metal, the gap in r²SCAN can be too wide as well as too narrow."], "values": {"electron_mass_mₑ": 0.89, "electron_masses_by_direction_mₑ": {"in the ab plane": 0.76, "along c": 1.4}, "electron_density_of_states_mass_mₑ": 1.4, "effective_density_of_conduction_states_at_300_K_per_cm3": 4.1e+19, "conduction_bottom_at": "near k = (0, 0, 0.79)", "distance_to_the_next_conduction_band_eV": 0.0, "hole_mass_mₑ": 1.4, "hole_masses_by_direction_mₑ": {"in the ab plane": 1.1, "along c": 3.3}, "hole_density_of_states_mass_mₑ": 6.4, "effective_density_of_valence_states_at_300_K_per_cm3": 4.1e+20, "valence_top_at": "near k = (0.56, 0.44, 0.25)", "distance_to_the_next_valence_band_eV": 0.0}, "structure": {"cell": {"a": 6.193, "c": 12.35}, "sites": [["Ta", "8d", 0.239, 0.25, 0.125], ["Ru", "4a", 0, 0, 0], ["Pd", "4b", 0, 0, 0.5], ["Sn", "8d", 0.7486, 0.25, 0.125]], "relaxed_in": "r²SCAN", "starting_structure": "a calculated one from the Open Quantum Materials Database"}, "ground_state": {"method": "r²SCAN", "program": "dft", "energy_above_hull_meV_per_atom": 50, "magnetic_order": "none"}, "notes_on_the_results": {"notes": ["The valence band comes within 0.02 eV of its top at the zone-boundary point k = (0.5, 0.5, 0) too."]}, "run_times": {"this_property": ["r²SCAN single point with band energies, 2 runs (12 atoms, 5×5×5 k-mesh): 11 s (bands at 2 k-points) and 24 s (bands at 30 k-points) on 4 vCPUs (AMD EPYC).", "r²SCAN single point with band energies, 5 runs (12 atoms, 5×5×5 k-mesh): from 18 s (bands at 185 k-points) to 31 s (bands at 320 k-points) on 16 vCPUs (AMD EPYC), summing to 2.0 min.", "BoltzTraP2, band interpolation and Boltzmann transport (12 atoms, 9 bands, 571 irreducible k-points): 18 s on 4 vCPUs (AMD EPYC).", "Together these used 35 vCPU-minutes."]}}